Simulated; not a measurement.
{"formula": "Cs6Fe3Br14", "space_group": "P1", "property": "effective masses", "method": {"name": "r²SCAN+U+rVV10 without spin–orbit coupling or phonons, as the bare bands' conductivity masses, averaged over each edge's carriers at 300 K", "program": "The DFT code and BoltzTraP2 26.3.1"}, "notes": ["A carrier's mass is the harmonic mean over directions.", "The distance to the next band is the least at one k-point, among the states within 0.1 eV of the edge.", "A density-of-states mass is that of one band with both spins which would hold as many carriers.", "The moments are held in their order, which a real crystal may have lost at 300 K. Another order, even of nearly the same energy, can halve or double a heavy mass.", "Values are capped at 50 mₑ. A heavier mass is only rough, and the interpolation's noise can make it far too light.", "These masses can depend strongly on the U, and with the same U two codes differed by a quarter in one of our tests. Real carriers in such a crystal may hop as small polarons, which are left out.", "Coordinates of k are in the reciprocal axes of the conventional cell.", "The remaining notes are on the crystal's structure and ground state.", "In our tests on five chlorides and bromides, the gap in r²SCAN with a U was up to 1.5 eV too narrow.", "r²SCAN+U+rVV10 can choose the wrong magnetic order, or give one to a crystal that really has none.", "With a U, an order of the d orbitals can distort a crystal far more than it really does."], "caution": "Some of these results are doubtful; see the notes after them.", "structure": {"cell": {"a": 6.475, "b": 12.596, "c": 12.653, "alpha": 60.22, "beta": 89.46, "gamma": 89.6}, "sites": [["Cs", "1a", 0, 0, 0], ["Cs", "1a", 0.0015, 0.4873, 0.4099], ["Cs", "1a", 0.4468, 0.2242, 0.1362], ["Cs", "1a", 0.4508, 0.7279, 0.5372], ["Cs", "1a", 0.4705, 0.1254, 0.6299], ["Cs", "1a", 0.9975, 0.5941, 0.8937], ["Fe", "1a", 0.017, 0.0247, 0.434], ["Fe", "1a", 0.5361, 0.6916, 0.1035], ["Fe", "1a", 0.7233, 0.3595, 0.7686], ["Br", "1a", 0.1206, 0.895, 0.6494], ["Br", "1a", 0.1236, 0.9446, 0.2987], ["Br", "1a", 0.1263, 0.2376, 0.363], ["Br", "1a", 0.1711, 0.6907, 0.1029], ["Br", "1a", 0.4977, 0.4841, 0.8395], ["Br", "1a", 0.5012, 0.1648, 0.8912], ["Br", "1a", 0.5024, 0.4292, 0.5749], ["Br", "1a", 0.6386, 0.0249, 0.4282], ["Br", "1a", 0.6459, 0.7644, 0.2326], ["Br", "1a", 0.6485, 0.8228, 0.9022], ["Br", "1a", 0.6528, 0.4901, 0.1744], ["Br", "1a", 0.9423, 0.2916, 0.962], ["Br", "1a", 0.9439, 0.554, 0.6439], ["Br", "1a", 0.9516, 0.2358, 0.7004]], "relaxed_in": "r²SCAN+U+rVV10 (U = 2.5 eV on Fe)", "starting_structure": "a calculated one from the Alexandria database"}, "values": {"electron_mass_mₑ": 13, "electron_masses_by_direction_mₑ": {"along a": 4.3, "at 14° from c": "over 50", "at 14° from the normal to the ac plane": "over 50"}, "electron_density_of_states_mass_mₑ": 5.6, "effective_density_of_conduction_states_at_300_K_per_cm3": 3.3e+20, "conduction_bottom_at": "zone-boundary point k = (0, 0.5, 0.5)", "distance_to_the_next_conduction_band_of_its_spin_eV": 0.0, "distance_to_the_conduction_bottom_of_the_other_spin_eV": 0.65, "hole_mass_mₑ": 28, "hole_masses_by_direction_mₑ": {"along a": 9.4, "at 9° from b": "over 50", "at 9° from the normal to the ab plane": "over 50"}, "hole_density_of_states_mass_mₑ": 6.6, "effective_density_of_valence_states_at_300_K_per_cm3": 4.2e+20, "valence_top_at": "zone-boundary point k = (0, 0.5, 0)", "distance_to_the_next_valence_band_of_its_spin_eV": 0.71, "distance_to_the_valence_top_of_the_other_spin_eV": 0.79}, "ground_state": {"method": "r²SCAN+U+rVV10", "program": "dft", "energy_above_hull_meV_per_atom": 52, "magnetic_order": "ferrimagnetic", "kind_of_order_is_decided_in_this_method": false}, "notes_on_the_results": {"notes": ["Electrons, whose edge lies at the zone-boundary point k = (0, 0.5, 0.5): 4.27 mₑ along a, 2200 at 14° from c and 3400 at 14° from the normal to the ac plane, with a harmonic mean of 12.8. Their density-of-states mass, that of one band with both spins which would hold as many carriers as all their valleys do, is 5.57 mₑ. At the edge's own wavevector, the next band of its spin lies 0.12 eV higher. Among the states within 0.1 eV of the edge, that vertical distance falls to zero. The other spin's edge lies about 0.65 eV higher.", "Holes, whose edge lies at the zone-boundary point k = (0, 0.5, 0): 9.40 mₑ along a, 2000 at 9° from b and 2300 at 9° from the normal to the ab plane, with a harmonic mean of 28.0. Their density-of-states mass, that of one band with both spins which would hold as many carriers as all their valleys do, is 6.58 mₑ. At the edge's own wavevector, the next band of its spin lies 0.71 eV lower. Among the states within 0.1 eV of the edge, that vertical distance is no smaller. The other spin's edge lies about 0.79 eV lower.", "HSE06 puts the conduction bottom at zone-boundary point k = (0.5, 0.5, 0.5), so the electrons' masses may differ from these.", "The gap of these bands, 0.56 eV, is well under HSE06's, 1.17, but HSE06 can overstate the gaps of such compounds, so either may be the nearer.", "The real crystal may be a metal, without these band edges.", "The remaining notes are on the crystal's structure and ground state.", "The crystal's relaxation began in space group P3 with 23 atoms in the primitive cell, and didn't keep that symmetry.", "The magnetic order is undecided, since the lowest states are too close to rank with confidence."], "on_the_method": {"known_error": "We have no test on magnets or on bands as narrow as its electrons' and holes', whose masses depend strongly on the functional and the U, and whose real carriers often hop as small polarons."}}, "run_times": {"this_property": ["r²SCAN+U+rVV10 single point with band energies, 4 runs (23 atoms, 64 k-points, spin-polarised): from 2.5 min (bands at 140 k-points) to 13 min (bands at 320 k-points) on 16 vCPUs, summing to 29 min.", "BoltzTraP2, band interpolation and Boltzmann transport (23 atoms, 6 bands, 158 irreducible k-points): 2 s on 4 vCPUs (AMD EPYC).", "Together these used 7.7 vCPU-hours."]}}